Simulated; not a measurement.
{"formula": "PdAu7In4", "space_group": "P-1", "property": "orbital make-up of the electronic states", "method": {"name": "r²SCAN, with Löwdin's projections of the states", "program": "our DFT code", "known_error": "In our tests on 61 crystals, our DFT code and VASP agreed within 0.05 eV on a centre and 1 point on a share nine times in ten, but another choice of orbitals often changes a share by 10 to 60% of itself, and typically moves a centre by 0.1 eV, or by 0.3 for an early metal's d and 0.7 for a metal's p."}, "notes": ["Our DFT code projects the states on free atoms' orbitals, made orthogonal by Löwdin's method, and our own script averages over energy, so counts and shares are approximate.", "A shell's centre is the mean energy of the middle 80% of its filled states, over all its element's atoms, and its marks are the means around their 10% and 90% points. Its count includes its share of the bonds, so a formally empty shell has one too.", "Energies are from the Fermi level, and states are counted down to −12 eV, or −17 for In 5s and In 5p. A shell may have gaps between its marks, so its centre is a mean and needn't be a level. Weight in a distant band can pull a mark far out, and the centre too.", "Densities of states are of both spins, and are converged to about 5%, except beside narrow peaks and in dips. Those at the Fermi level are averaged over about 0.1 eV, so beside a steep edge they take in its tail.", "The rest of the states lies in shells that aren't named, such as most elements' outer s, or in no orbital, as between the atoms. Most metals' empty p shells aren't projected on, so their neighbours' counts and shares take in part of that weight.", "These states are calculated without spin–orbit coupling, which would split Au 5d and In 5p."], "structure": {"cell": {"a": 5.679, "b": 7.139, "c": 7.231, "alpha": 121.39, "beta": 105.06, "gamma": 88.43}, "sites": [["Pd", "1a", 0, 0, 0], ["Au", "1d", 0.5, 0, 0], ["Au", "2i", 0.232, 0.5681, 0.8186], ["Au", "2i", 0.2329, 0.8492, 0.2795], ["Au", "2i", 0.4394, 0.2829, 0.4561], ["In", "2i", 0.0709, 0.7964, 0.5798], ["In", "2i", 0.246, 0.3813, 0.0872]], "relaxed_in": "r²SCAN", "starting_structure": "a calculated one from the Alexandria database"}, "values": {"filled_shells": {"Pd 4d": {"electrons_per_atom": 9.4, "centre_eV": -3.02, "lower_mark_eV": -5.4, "upper_mark_eV": -1.7}, "Au 5d": {"electrons_per_atom": 9.7, "centre_eV": -4.61, "lower_mark_eV": -6.1, "upper_mark_eV": -2.9}, "In 5s": {"electrons_per_atom": 1.3, "centre_eV": -5.68, "lower_mark_eV": -8.7, "upper_mark_eV": -1.0}, "In 5p": {"electrons_per_atom": 2.1, "centre_eV": -3.85, "lower_mark_eV": -7.4, "upper_mark_eV": -0.5}}, "states_at_the_fermi_level_per_eV_per_atom": 0.32, "mean_states_per_eV_per_atom_in_ranges_from_the_fermi_level": {"−1.5 to 0 eV": 0.35, "−0.3 to 0 eV": 0.33, "0 to 0.3 eV": 0.31, "0 to 1.5 eV": 0.29}, "shares_at_the_fermi_level_percent": {"In 5p": 42, "Au 5d": 15, "In 5s": 13, "Pd 4d": 6, "the rest": 24}, "states_at_the_fermi_level_per_eV_per_atom_of_its_element": {"Pd 4d": 0.24, "Au 5d": 0.083, "In 5s": 0.12, "In 5p": 0.4}}, "ground_state": {"method": "r²SCAN", "program": "our DFT code", "energy_above_hull_meV_per_atom": 26, "magnetic_order": "none"}, "notes_on_the_results": {"notes": ["Within 1.5 eV of the Fermi level the density of states, per eV and atom and averaged over about 0.1 eV, is highest (0.38) at −0.50 eV. Within 1.5 eV of the Fermi level it is lowest (0.27) at +0.75 eV."]}, "run_times": {"this_property": ["Our DFT code, r²SCAN single point with density of states (12 atoms, 252 k-points, 1,452-point k-mesh for the density of states): 2.3 min on 16 vCPUs (Intel Xeon)."]}}